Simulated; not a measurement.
{"formula": "Mg3BiN", "space_group": "Pm-3m", "property": "phonon spectrum", "method": {"name": "harmonic phonons by finite displacements in r²SCAN", "program": "The DFT code for the forces and phonopy 4.13 for the interpolation, with our own scripts for the force constants and sums", "known_error": "In our tests of r²SCAN on insulators without moments, the highest optical frequency at Γ, without any longitudinal shift, was typically 1.3% from the measured one (91 crystals) and the entropy at 298 K 1.2% (62), with nine in ten within about 6 and 4%, but one soft polar mode was 30% too low."}, "notes": ["The force constants are from frozen waves at 10 distinct wavevectors, on a superlattice that is at least 17 Å across.", "The LO–TO splitting is from Born charges and ε∞ found by perturbation theory with r²SCAN.", "The optical frequencies at Γ are without the shift of the longitudinal modes.", "The sums over the modes are given whether or not the crystal survives to each temperature, and leave out anharmonicity and thermal expansion.", "An instability between the calculated wavevectors could be missed, as could a weak one to a uniform strain.", "The Debye temperature is that of a Debye spectrum with the same mean frequency, and can lie far from the usual one, which rests on the sound waves.", "The dispersion's lines are in the reciprocal axes of the conventional cell, and run from Γ up to the wave that doubles the primitive cell. A point with * is interpolated, which is least sure for the lowest branches, and can make a real mode imaginary. At ζ = 0 the longitudinal modes have their shift for that direction.", "The vibrations are calculated without spin–orbit coupling, which can shift them with such heavy atoms.", "The remaining notes are on the crystal's structure and ground state.", "Without spin–orbit coupling, the gap in r²SCAN of a compound of Pb, Bi or Po can be far wider than the real one, as it is in PbTe and Bi₂Te₃.", "With spin–orbit coupling a gap in r²SCAN is usually too narrow, so it needn't be nearer the real one than the gap without."], "values": {"has_imaginary_modes": false, "highest_frequency_cm-1": 515, "optical_frequencies_at_gamma_cm-1": [143, 143, 143, 193, 193, 193, 285, 285, 285, 418, 418, 418], "highest_longitudinal_frequency_at_gamma_cm-1": 495, "frequencies_at_zone_boundary_cm-1": {"M": [77, 82, 82, 132, 204, 204, 220, 220, 225, 233, 356, 388, 389, 389, 416], "X": [79, 79, 102, 151, 151, 206, 206, 212, 239, 292, 292, 298, 437, 437, 513], "R": [93, 93, 93, 129, 129, 129, 234, 234, 261, 261, 261, 397, 431, 431, 431]}, "dispersion_cm-1": {"(ζ, 0, 0)": {"ζ = 0": [0, 0, 0, 143, 143, 167, 193, 193, 193, 285, 285, 310, 418, 418, 495], "ζ = 1/8*": [32, 32, 45, 145, 145, 175, 195, 195, 196, 286, 286, 311, 421, 421, 501], "ζ = 1/4": [58, 58, 78, 148, 148, 197, 200, 200, 203, 289, 289, 309, 427, 427, 512], "ζ = 3/8*": [74, 74, 97, 150, 150, 205, 205, 209, 224, 291, 291, 303, 434, 434, 515], "ζ = 1/2": [79, 79, 102, 151, 151, 206, 206, 212, 239, 292, 292, 298, 437, 437, 513]}, "(ζ, ζ, 0)": {"ζ = 0": [0, 0, 0, 143, 143, 167, 193, 193, 193, 285, 285, 310, 418, 418, 495], "ζ = 1/8*": [34, 43, 65, 147, 147, 181, 189, 197, 211, 283, 286, 316, 418, 422, 501], "ζ = 1/4": [62, 69, 94, 159, 160, 181, 195, 206, 262, 263, 280, 334, 405, 426, 482], "ζ = 3/8*": [77, 77, 91, 146, 184, 191, 201, 216, 244, 260, 315, 369, 394, 421, 435], "ζ = 1/2": [77, 82, 82, 132, 204, 204, 220, 220, 225, 233, 356, 388, 389, 389, 416]}, "(ζ, ζ, ζ)": {"ζ = 0": [0, 0, 0, 143, 143, 167, 193, 193, 193, 285, 285, 310, 418, 418, 495], "ζ = 1/8*": [46, 46, 75, 148, 148, 184, 194, 208, 208, 282, 282, 321, 419, 419, 498], "ζ = 1/4": [78, 78, 94, 155, 155, 164, 231, 231, 243, 262, 262, 351, 418, 418, 451], "ζ = 3/8*": [92, 92, 92, 141, 143, 143, 239, 239, 253, 253, 270, 358, 426, 426, 436], "ζ = 1/2": [93, 93, 93, 129, 129, 129, 234, 234, 261, 261, 261, 397, 431, 431, 431]}}, "density_of_states": {"bin_width_cm-1": 40, "percent_of_modes": [0, 8, 12, 11, 12, 11, 14, 6, 5, 2, 15, 2, 2]}, "mean_frequency_cm-1": 240, "mean_frequency_by_element_cm-1": {"Mg": 237, "Bi": 88, "N": 402}, "debye_temperature_of_the_mean_frequency_K": 461, "widest_gap_cm-1": 27, "branch_groups": [{"branches": 3, "range_cm-1": [0, 102], "kinetic_energy_percent": {"Bi": 94}}, {"branches": 12, "range_cm-1": [129, 515], "kinetic_energy_percent": {"Mg": 74, "N": 25}}], "zero_point_energy_meV_per_atom": 44.7, "vibrational_free_energy_meV_per_atom": {"50 K": 44, "100 K": 42, "200 K": 28, "298 K": 5, "600 K": -107, "1000 K": -313}, "vibrational_entropy_J_per_K_mol_atoms": {"50 K": 2.2, "100 K": 7.7, "200 K": 18.5, "298 K": 26.7, "600 K": 43.0, "1000 K": 55.5}, "isochoric_heat_capacity_J_per_K_mol_atoms": {"50 K": 4.7, "100 K": 11.6, "200 K": 19.1, "298 K": 21.9, "600 K": 24.1, "1000 K": 24.6}, "isochoric_specific_heat_at_298_K_J_per_g_K": 0.37, "mean_on_site_force_constant_N_per_m": {"Mg": 90, "Bi": 105, "N": 138}, "rms_displacement_along_one_axis_at_298_K_Å": {"Mg": 0.093, "Bi": 0.076, "N": 0.078}, "rms_displacement_along_one_axis_at_0_K_Å": {"Mg": 0.058, "Bi": 0.032, "N": 0.057}}, "structure": {"cell": {"a": 4.396}, "sites": [["Mg", "3c", 0, 0.5, 0.5], ["Bi", "1a", 0, 0, 0], ["N", "1b", 0.5, 0.5, 0.5]], "relaxed_in": "r²SCAN", "starting_structure": "a calculated one from the Open Quantum Materials Database"}, "ground_state": {"method": "r²SCAN", "program": "dft", "energy_above_hull_meV_per_atom": 0, "magnetic_order": "none"}, "notes_on_the_results": {"notes": ["The zone's boundary is listed only where a wave doubles the cell. The softest mode there has 100% of its kinetic energy on Bi. Bi moves furthest."]}, "run_times": {"this_property": ["r²SCAN single point, 10 runs: from 9 s (5 atoms, 256 k-points) to 39 s (10 atoms, 128 k-points) on 4 vCPUs (AMD EPYC), summing to 3.4 min.", "r²SCAN single point, 16 runs (20 atoms, 64 k-points): 11 to 24 s each on 16 vCPUs (AMD EPYC), summing to 4.5 min.", "r²SCAN DFPT permittivity and Born charges with their ground state (5 atoms, 256 k-points, 864-point k-mesh for the density and further k-points of its own for the field's response): 76 s on 4 vCPUs (AMD EPYC).", "phonopy, phonon spectrum and thermal properties from given force constants (5 atoms): 3 s on 4 vCPUs (AMD EPYC).", "phonopy, phonon density of states from given force constants (5 atoms): 3 s on 4 vCPUs (AMD EPYC).", "phonopy, phonon dispersion from given force constants (5 atoms): 2 s on 4 vCPUs (AMD EPYC).", "Together these used 91 vCPU-minutes."]}}